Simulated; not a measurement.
{"title": "H₂O adding across the Si–N back bond (to *NH) of (*N)₂(*NH)SiH, on β-Si₃N₄(0001) with 6.0 Si–H and 6.0 NH per nm²", "sort": "addition across a back bond", "process": "chemical etching, by neutral molecules or atoms in a vacuum, with no ions, light or solvent", "equation": "(*N)₂(*NH)SiH + H₂O(g) → (*N)₂SiH(OH)···*NH₂", "notation": "A star marks an atom that is bound to the rest of the solid, a dot a dangling bond, and (g) one molecule or atom in the gas.", "surface": "β-Si₃N₄(0001) with 6.0 Si–H and 6.0 NH per nm².", "molecules": ["H₂O, water"], "series": [{"series": "A molecule breaks one of a surface atom's bonds (the proton's relay: none; the surface: β-Si₃N₄(0001) with 6.0 Si–H and 6.0 NH per nm²; the site: 1; the bond: to *NH (a back bond); the atom's end groups: H; the atom's bonds to the solid: 3)", "what_changes": "the etchant", "here": "H₂O"}, {"series": "A molecule breaks one of a surface atom's bonds (the etchant: H₂O; the proton's relay: none; the surface: β-Si₃N₄(0001) with 6.0 Si–H and 6.0 NH per nm²; the site: 1; the atom's end groups: H; the atom's bonds to the solid: 3; the kind of bond: one to the solid)", "what_changes": "the bond", "here": "to *NH (a back bond)"}, {"series": "A molecule breaks one of a surface atom's bonds (the etchant: H₂O; the proton's relay: none; the atom's end groups: H; the atom's bonds to the solid: 3; the kind of bond: one to the solid)", "what_changes": "the surface and its site, and where an atom has unlike bonds the one that breaks", "here": "β-Si₃N₄(0001) with 6.0 Si–H and 6.0 NH per nm²; site 1; (*N)₂(*NH)SiH; bond to *NH (a back bond)"}], "method": {"slab": "The slab was cut from the bulk crystal, with five atomic planes. Its lowest layers are held at the bulk's places, and their cut bonds are capped with H. Its top was annealed with the learned potential PET-MAD-S 1.6, and r²SCAN+rVV10 then chose among several forms. For this record DFT relaxed all but the 60 held atoms of the slab's 141 (Si₄₅N₆₀H₃₆), in a periodic cell of 13.16 by 13.16 Å at 120° (1.50 nm²) that is 22.5 Å high. The cell's sides and the held atoms' places were set beforehand, with our DFT code, another plane-wave PAW code.", "dft": "Plane-wave PAW DFT in VASP 6.6.1, with a cutoff of 500 eV, the Γ point alone, Gaussian smearing of 0.01 eV and a dipole correction. Each gas is one molecule in a box, at the same cutoff. The PAW datasets are VASP's H_GW, N_GW_new, O_GW_new and Si, whose projectors are applied in real space on slabs. Structures were converged on r²SCAN+rVV10's own forces, to 0.03 eV/Å unless a doubt says otherwise, by our optimiser, in which a learned potential only chooses the next point. Each energy is then a single point from a fresh start, with its total moment held at a whole number. Where a closed shell on a slab had orbitals that polarise easily, or a narrow gap, a start with opposed moments was tried too, and a triplet if that won, if the gap was narrow or, in r²SCAN+rVV10, if one atom had filled and empty levels close together. A molecule with a small gap was tried at other total moments. Other methods began from r²SCAN+rVV10's moments, and on a slab kept an open shell's total. The lowest state is given, and that search can miss a lower one. The values in HSE06-D3(BJ), rev-vdW-DF2 and RPBE are such single points on r²SCAN+rVV10's structures, and not those methods' own minima or saddles. RPBE has no dispersion term, so can put a state that dispersion binds, as it does a large adsorbed molecule, far too high. Short launches in RPBE start each run, seed its spins, and print the charges of r²SCAN+rVV10's orbitals, which they then hold still. Their energies and forces, of which VASP can warn, aren't used. HSE06's exact exchange is on VASP's coarser grid (PRECFOCK = Fast), which by an estimate puts about 1% of such cases off by 0.02 to 0.05 eV, or over 10% of a small value.", "search": "Paths were searched with the potential PET-MAD (PET-MAD-S 1.6, learned from r²SCAN without spin), with D3(BJ) added. From 1 choice of reacting atoms it relaxed 103 poses with the bonds half made, tried to climb from 9 of them to saddles, and drove the bonds from 10 other starts, and found 19 paths, repeats included. 4 of the lowest paths were then tried in DFT. The record gives one that runs downhill from the gas if there is one, and otherwise the lowest, preferring those without side reactions. Each saddle has a negative curvature in DFT, and was followed down on both sides. A lower path, or another reaction altogether, may exist. Any barrier between the gas and the path's start wasn't searched for in DFT. Beside those counts, a second search from 27 new starts, with another learned potential, offered DFT two further paths. The path that is given came from it. The lowest product was also sought by a second search, from new starts. DFT also relaxed an adsorbed form that an earlier search had met on this surface, for this step or another. That gave the adsorbed complex.", "clusters": "A value “on a cluster” is the slab's in HSE06-D3(BJ), plus the named method's less HSE06-D3(BJ)'s on H11N3OSi2, which is cut from each structure around the reacting atoms, with H on its 7 cut bonds. A gas is its own cluster. Those runs are PySCF's, all-electron and scalar-relativistic (X2C), with density fitting and no counterpoise correction. The functionals are in x2c-TZVPPall with added diffuse functions, and the VV10 and rVV10 terms are evaluated on densities that were converged without them. CCSD(T) is on restricted Hartree–Fock orbitals in x2c-TZVPPall, with a frozen core, and without the empty natural orbitals that MP2 and HSE06 hardly fill. MP2 adds those orbitals and the step to x2c-QZVPPall with diffuse functions, without extrapolating. Whatever the cluster leaves out, such as most of a molecule's binding by dispersion, stays the hybrid's. As a test of the cut, the change from r²SCAN+rVV10 to HSE06-D3(BJ) in the barrier differs by 0.06 eV between cluster and slab, or 4% of that value. In six steps of deposition, ωB97M-V's values on a cluster lay a mean 0.07 eV (6%) from its values on the whole slab in our DFT code, mostly binding more, and 0.19 eV (25%) for one adsorption.", "zero_point_terms": "They are harmonic, from the vibrations of 10 atoms at and around the reacting bonds, with all the others held. DFT's are from central differences of 0.03 Å, which soften the turning of an X–H, so that a free H₂'s or HF's reads up to about 200i cm⁻¹. "}, "known_errors": ["Where 17 saddles from the same search were set against experiments, mostly for small molecules on silicon and metals, r²SCAN+rVV10's energy from the gas was off by 0.38 eV on average (70% of their mean size), and too low in 16. Against seven measured activation energies of eliminations from silanes, halodisilanes and germanes in the gas, r²SCAN+rVV10 with zero-point terms was off by 0.18 eV on average (8%), and missed our mark on the changes between like reactions (0.28 eV off, or about 100% of their mean size). On those molecules ωB97M-V (7%) and CCSD(T) (5%) met our marks. The highest step of one atom's removal didn't predict the measured activation energies of eight whole etches of Si and SiO₂, and missed our mark. Three of those, all by halogens or their atoms, had a stage for which no path to a stable product was found, and the other five were off by 0.8 eV on average (about 80%). These checks, and any counts of repeated searches, are from calculations in our DFT code, another code. The quickest 26 of 28 steps that were searched afresh in both codes had the same sort of outcome, though in one a search found only a part of the path. Their r²SCAN+rVV10 barriers and other energies differed by a mean 0.018 eV (under 2%), and by at most 0.05 eV but for two reaction energies (0.13 and 0.28 eV), whose searches probably found different products. The other 2 weren't compared.", "In a random 44 steps with a whole barrier, a harder search from another seed moved that by a mean 0.04 eV (3%), and lowered no highest saddle by over 0.05 eV, but in two it found only a barrier 0.3 or 0.5 eV (5 or 48%) higher. Of eight with a partial or stray path, it lowered one by 1.05 eV (75% of those barriers' mean). Of 11 with no barrier, it gave a saddle in one. ", "Energies are electronic ones, extrapolated to no smearing, with no zero-point, thermal or entropy terms and no spin–orbit coupling. They hold for this slab and coverage, and the slab's size wasn't varied for this case."], "doubts": ["The crystal's own narrow channels run straight through the slab, to its held back."], "reacting_bonds": {"mechanism_searched": "The reacting Si atom gains OH, and its N gains H. The learned potential found no product in which those two stay apart, so they may keep a dative bond (···).", "site_and_mechanism": "directly", "bonds_to_form": ["Si85–O142", "N99–H143"], "bonds_to_break": ["O142–H143"], "bonds_free_to_break_or_stay": ["Si85–N99"]}, "outcome": "One saddle was found on the path.", "values": [{"quantity": "barrier", "definition": "The energy of the saddle less that of the adsorbed complex. The path itself starts 0.14 eV above the latter, and no barrier between those two was calculated.", "eV": {"r²SCAN+rVV10": 1.55, "CCSD(T) on a cluster": 1.73, "HSE06-D3(BJ)": 1.59, "rev-vdW-DF2": 1.48, "RPBE": 1.64, "ωB97M-V on a cluster": 1.67}, "agreement": "The slab's 3 methods with dispersion span 0.11 eV, or 7% of r²SCAN+rVV10's value.", "zero_point_term_to_add_eV": {"r²SCAN+rVV10": -0.06}}, {"quantity": "saddle's energy from the gas", "definition": "The energy of the saddle less that of the reactants apart. It's negative where the saddle lies below the gas's level.", "eV": {"r²SCAN+rVV10": 1.13, "CCSD(T) on a cluster": 1.36, "HSE06-D3(BJ)": 1.21, "rev-vdW-DF2": 1.11, "RPBE": 1.68, "ωB97M-V on a cluster": 1.3}, "agreement": "The slab's 3 methods with dispersion agree on the sign, and span 0.10 eV, or 9% of r²SCAN+rVV10's value. RPBE, without dispersion, has the same sign as r²SCAN+rVV10.", "zero_point_term_to_add_eV": {"r²SCAN+rVV10": 0.02}}, {"quantity": "reverse barrier", "definition": "The energy of the saddle less that of the path's end.", "eV": {"r²SCAN+rVV10": 0.61, "CCSD(T) on a cluster": 0.77, "HSE06-D3(BJ)": 0.64, "rev-vdW-DF2": 0.56, "RPBE": 0.66, "ωB97M-V on a cluster": 0.73}, "agreement": "The slab's 3 methods with dispersion span 0.08 eV, or 13% of r²SCAN+rVV10's value.", "zero_point_term_to_add_eV": {"r²SCAN+rVV10": -0.15}}, {"quantity": "largest rise", "definition": "Each method's own largest rise from one state to a later one, between the reactants and the products, among the states that it calculated. In r²SCAN+rVV10 it's from the adsorbed complex to the saddle.", "eV": {"r²SCAN+rVV10": 1.55, "CCSD(T) on a cluster": 1.73, "HSE06-D3(BJ)": 1.59, "rev-vdW-DF2": 1.48, "RPBE": 1.68, "ωB97M-V on a cluster": 1.67}, "agreement": "The slab's 3 methods with dispersion span 0.11 eV, or 7% of r²SCAN+rVV10's value.", "zero_point_term_to_add_eV": {"r²SCAN+rVV10": -0.06}}, {"quantity": "adsorption energy", "definition": "The energy of the adsorbed complex less that of the reactants apart. It's negative where the gas binds, before it reacts. Only places near the reacting sites were searched.", "eV": {"r²SCAN+rVV10": -0.42, "CCSD(T) on a cluster": -0.36, "HSE06-D3(BJ)": -0.38, "rev-vdW-DF2": -0.37, "RPBE": 0.04, "ωB97M-V on a cluster": -0.37}, "agreement": "The slab's 3 methods with dispersion agree on the sign, and span 0.05 eV, or 12% of r²SCAN+rVV10's value. RPBE, without dispersion, has the opposite sign to r²SCAN+rVV10.", "zero_point_term_to_add_eV": {"r²SCAN+rVV10": 0.08}}, {"quantity": "reaction energy", "definition": "The energy of the path's end less that of the reactants apart. It's negative where the step releases energy. The product is the minimum in which this path ends, and may not be the lowest.", "eV": {"r²SCAN+rVV10": 0.52, "CCSD(T) on a cluster": 0.6, "HSE06-D3(BJ)": 0.57, "rev-vdW-DF2": 0.54, "RPBE": 1.02, "ωB97M-V on a cluster": 0.56}, "agreement": "The slab's 3 methods with dispersion agree on the sign, and span 0.05 eV, or 10% of r²SCAN+rVV10's value. RPBE, without dispersion, has the same sign as r²SCAN+rVV10.", "zero_point_term_to_add_eV": {"r²SCAN+rVV10": 0.17}}], "rate_constants": {"about": "log₁₀ of rates in s⁻¹ over one saddle at one site, by harmonic transition-state theory. Each takes its method's energies, and r²SCAN+rVV10's quantum vibrations of the atoms that the zero-point terms cover, with those under 50 cm⁻¹ raised to that. The spread is that of the methods with dispersion. It isn't the whole error, since tunnelling, other paths, anharmonic motion and the other atoms' entropy are left out. None is given where a barrier is too low for the theory, or from a molecule that the method binds by under 3kT. They haven't been checked against measurements, and aren't rates of growth or etching.", "tables": [{"of": "From the gas over the saddle. It's for a free site and an ideal gas at 1 Torr, and holds while adsorbed molecules mostly desorb again. None is given where they would mostly fill the site.", "rates": [{"celsius": 25, "log10_per_second": {"r²SCAN+rVV10": -17.2, "CCSD(T) on a cluster": -21.1, "HSE06-D3(BJ)": -18.5, "rev-vdW-DF2": -16.8, "RPBE": -26.5, "ωB97M-V on a cluster": -20.0}, "spread_in_decades": 4.3}, {"celsius": 250, "log10_per_second": {"r²SCAN+rVV10": -9.1, "CCSD(T) on a cluster": -11.4, "HSE06-D3(BJ)": -9.9, "rev-vdW-DF2": -8.9, "RPBE": -14.4, "ωB97M-V on a cluster": -10.7}, "spread_in_decades": 2.5}, {"celsius": 600, "log10_per_second": {"r²SCAN+rVV10": -4.7, "CCSD(T) on a cluster": -6.1, "HSE06-D3(BJ)": -5.2, "rev-vdW-DF2": -4.6, "RPBE": -7.9, "ωB97M-V on a cluster": -5.7}, "spread_in_decades": 1.5}]}, {"of": "From the adsorbed complex over the saddle. The molecule can desorb instead, so this doesn't rank gases by how readily they react.", "rates": [{"celsius": 25, "log10_per_second": {"r²SCAN+rVV10": -13.1, "CCSD(T) on a cluster": -16.1, "HSE06-D3(BJ)": -13.8, "rev-vdW-DF2": -11.9, "RPBE": null, "ωB97M-V on a cluster": -15.1}, "spread_in_decades": 4.2}, {"celsius": 250, "log10_per_second": {"r²SCAN+rVV10": -2.5, "CCSD(T) on a cluster": -4.2, "HSE06-D3(BJ)": -2.9, "rev-vdW-DF2": -1.8, "RPBE": null, "ωB97M-V on a cluster": -3.7}, "spread_in_decades": 2.4}, {"celsius": 600, "log10_per_second": {"r²SCAN+rVV10": 3.1, "CCSD(T) on a cluster": 2.0, "HSE06-D3(BJ)": 2.8, "rev-vdW-DF2": 3.5, "RPBE": null, "ωB97M-V on a cluster": 2.4}, "spread_in_decades": 1.5}]}, {"of": "Backwards from the path's end over the saddle.", "rates": [{"celsius": 25, "log10_per_second": {"r²SCAN+rVV10": 4.8, "CCSD(T) on a cluster": 2.1, "HSE06-D3(BJ)": 4.4, "rev-vdW-DF2": 5.6, "RPBE": 3.9, "ωB97M-V on a cluster": 2.7}, "spread_in_decades": 3.5}, {"celsius": 250, "log10_per_second": {"r²SCAN+rVV10": 8.3, "CCSD(T) on a cluster": 6.8, "HSE06-D3(BJ)": 8.1, "rev-vdW-DF2": 8.7, "RPBE": 7.8, "ωB97M-V on a cluster": 7.1}, "spread_in_decades": 1.9}, {"celsius": 600, "log10_per_second": {"r²SCAN+rVV10": 10.2, "CCSD(T) on a cluster": 9.3, "HSE06-D3(BJ)": 10.0, "rev-vdW-DF2": 10.5, "RPBE": 9.9, "ωB97M-V on a cluster": 9.5}, "spread_in_decades": 1.2}]}]}, "notes": ["A separate search over sites and conformers found no product of this equation alone that lies more than 0.05 eV below this path's."], "states": {"about": "All of these are r²SCAN+rVV10's, unless a key names another method. An atom's number is its place in the cell, and a bonded neighbour is any atom within about 1.3 times the sum of the covalent radii, which at a saddle can be a mere contact. Energies count from the surface before the step, with any arriving gas far away. An imaginary wavenumber is from DFT's curvature along a direction that the optimiser's model gave, so its size is roughly a lower limit. Stiff vibrations are the harmonic ones above 1300 cm⁻¹, of the atoms around the reacting bonds alone. A slab's gap and edges are those of the whole thin slab at its k-points, surface states and underside included, so they aren't the material's own. Where a molecule has no bound empty level, its LUMO is a state of its box. The dipole is the whole cell's, and is positive where its positive end is on top. Bader's charges are from VASP's smooth valence density, in basins that critic2 found, and in tests lay up to 0.23 e from those of our DFT code (about 6% of Si's, and 10% of H's). ", "in_order": [{"state": "the surface before the step", "is": "a minimum", "lengths_Å": {"Si85–N99": 1.71}, "stiff_vibrations_per_cm": [2218, 3538], "bonded_neighbours_Å": {"Si85": "H133 1.48, N99 1.71, N94 1.73, N79 1.73", "N99": "H132 1.01, Si85 1.71, Si72 1.72"}, "bader_charges_e": {"Si85": 2.99, "N99": -1.99}, "gap_eV": {"r²SCAN+rVV10": 4.51, "HSE06-D3(BJ)": 4.91}, "band_edges_from_the_vacuum_eV": {"r²SCAN+rVV10": {"highest_filled": -5.15, "lowest_empty": -0.64}, "HSE06-D3(BJ)": {"highest_filled": -5.74, "lowest_empty": -0.83}}, "dipole_e_Å": -0.03, "angles_deg": {"Si85–N99–Si72": 128}}, {"state": "the arriving gas", "is": "a molecule of H₂O", "lengths_Å": {"O142–H143": 0.96}, "stiff_vibrations_per_cm": [1629, 3778, 3882], "bonded_neighbours_Å": {"O142": "H143 0.96, H144 0.96", "H143": "O142 0.96"}, "bader_charges_e": {"O142": -1.25, "H143": 0.62}, "homo_lumo_gap_eV": {"r²SCAN+rVV10": 7.19, "HSE06-D3(BJ)": 7.95}}, {"state": "the adsorbed complex", "is": "a minimum off the path, the lowest that was found with the gas whole, which may lie at another site", "energy_eV": -0.42, "lengths_Å": {"O142–H143": 0.96, "H144–N100": 2.09, "O142–H127": 2.1}, "stiff_vibrations_per_cm": [1629, 2259, 3516, 3543, 3826], "bonded_neighbours_Å": {"N100": "H124 1.02, Si88 1.74, Si64 1.74", "H127": "N103 1.02", "O142": "H143 0.96, H144 0.98", "H143": "O142 0.96", "H144": "O142 0.98"}, "bader_charges_e": {"N100": -1.98, "H127": 0.48, "O142": -1.29, "H143": 0.63, "H144": 0.65, "sum over the atoms from the gas": -0.02}, "gap_eV": {"r²SCAN+rVV10": 4.48, "HSE06-D3(BJ)": 4.87}, "dipole_e_Å": 0.06}, {"state": "the path's start", "is": "a minimum", "energy_eV": -0.28, "lengths_Å": {"Si85–O142": 3.7, "N99–H143": 3.0, "O142–H143": 0.96, "Si85–N99": 1.72}}, {"state": "the saddle", "is": "a saddle", "energy_eV": 1.13, "lengths_Å": {"Si85–O142": 1.89, "N99–H143": 1.3, "O142–H143": 1.18, "Si85–N99": 1.92}, "angles_deg": {"H143–O142–Si85": 78, "N99–Si85–O142": 73, "O142–H143–N99": 132, "Si85–N99–H143": 75}, "imaginary_wavenumber_per_cm": 1032, "stiff_vibrations_per_cm": [1499, 1823, 2094, 3455, 3534], "bonded_neighbours_Å": {"Si85": "H133 1.50, N94 1.76, N79 1.77, N99 1.92, O142 1.89", "N99": "H132 1.02, H143 1.30, Si72 1.73, Si85 1.92", "O142": "H144 0.98, H143 1.18, Si85 1.89", "H143": "O142 1.18, N99 1.30"}, "bader_charges_e": {"Si85": 3.02, "N99": -1.85, "O142": -1.4, "H143": 0.58, "sum over the atoms from the gas": -0.16}, "gap_eV": {"r²SCAN+rVV10": 4.56, "HSE06-D3(BJ)": 4.99}, "dipole_e_Å": -0.19}, {"state": "the path's end", "is": "a minimum", "energy_eV": 0.52, "lengths_Å": {"Si85–O142": 1.72, "N99–H143": 1.02, "O142–H143": 1.96, "Si85–N99": 2.01}, "stiff_vibrations_per_cm": [1580, 2046, 3360, 3420, 3828], "bonded_neighbours_Å": {"Si85": "H133 1.51, O142 1.72, N94 1.76, N79 1.81, N99 2.01", "N99": "H132 1.02, H143 1.02, Si72 1.77, Si85 2.01", "O142": "H144 0.96, Si85 1.72", "H143": "N99 1.02"}, "bader_charges_e": {"Si85": 3.05, "N99": -1.71, "O142": -1.43, "H143": 0.49, "sum over the atoms from the gas": -0.33}, "gap_eV": {"r²SCAN+rVV10": 4.52, "HSE06-D3(BJ)": 4.96}, "dipole_e_Å": -0.09}]}, "structures": {"about": "Positions in Å of the reacting groups and the atoms that hold them, with the vacuum along +z. The minima and saddles are r²SCAN+rVV10's. The slab is periodic in its plane, so two bonded atoms may be printed a cell apart.", "the path's start": "Si72 -1.16 2.40 11.57; N79 1.98 1.39 11.53; Si85 1.57 2.20 13.00; N94 2.19 3.81 13.15; N99 -0.14 2.36 12.96; H132 -0.58 2.75 13.78; H133 2.04 1.41 14.15; O142 -0.01 -0.01 15.51; H143 -0.79 0.43 15.15; H144 0.53 -0.15 14.73", "the saddle": "Si72 -1.18 2.44 11.53; N79 1.90 1.34 11.57; Si85 1.67 2.06 13.17; N94 2.20 3.75 13.21; N99 -0.18 2.49 12.94; H132 -0.51 3.22 13.57; H133 2.84 1.46 13.90; O142 0.70 0.95 14.35; H143 -0.16 1.45 13.71; H144 0.98 0.04 14.13", "the path's end": "Si72 -1.21 2.43 11.49; N79 1.90 1.35 11.60; Si85 1.74 2.04 13.27; N94 2.22 3.73 13.19; N99 -0.21 2.40 12.95; H132 -0.46 3.19 13.55; H133 2.98 1.35 13.76; O142 1.00 1.56 14.74; H143 -0.53 1.61 13.52; H144 1.65 1.17 15.32"}, "run_times": ["search for the lowest product with the learned potential PET-MAD and D3(BJ), 2 runs (144 atoms): 323 to 540 s each on 16 vCPUs (AMD EPYC, Intel Xeon).", "search for the step's paths with the learned potential PET-MAD and D3(BJ) (144 atoms): 1,092 s on 16 vCPUs (Intel Xeon).", "starts for a second search with the learned potential PET-MAD and D3(BJ) (144 atoms): 508 s on 8 vCPUs (AMD EPYC).", "searches for saddles and their ends with a learned potential, and not DFT (144 atoms): 20 s on one shared H100.", "single points on a second search's paths with the learned potential PET-MAD and D3(BJ) (144 atoms): 100 s on 4 vCPUs (AMD EPYC).", "first guesses at the step's saddles with the learned potential PET-MAD and D3(BJ) (144 atoms): 490 s on 16 vCPUs (AMD EPYC).", "relaxations with a learned potential, and not DFT (144 atoms): 41 s on one shared H100.", "checks of the proposed structures with the learned potential PET-MAD and D3(BJ) (144 atoms): 31 s on 8 vCPUs (AMD EPYC).", "single points of a molecule or a capped cluster in HSE06-D3(BJ), ωB97M-V, r²SCAN+rVV10, in a triple-zeta basis, in PySCF, 5 runs (3 to 17 atoms): 12 to 169 s each on 8 vCPUs (AMD EPYC, Intel Xeon).", "CCSD(T) of a molecule or a capped cluster in a triple-zeta basis, with MP2 in a quadruple-zeta one, in PySCF, 5 runs (3 to 17 atoms): 6 to 288 s each on 8 vCPUs (AMD EPYC, Intel Xeon)."]}